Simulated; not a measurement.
{"title": "Diffusion of Si through V₂N, by V vacancies", "series": ["Guests in V₂N, on the V site", "Si in conducting nitrides, on a metal's site"], "method": "Plane-wave PAW DFT in our DFT code, in a neutral periodic cell of the ideal crystal, of fixed size, at 0 K, with no zero-point energy or spin–orbit coupling. The learned potential PET-MAD-S 1.6 proposed starting structures, and gives none of the values. r²SCAN relaxed them with quicker settings: a 2×2×2 k-mesh, a smearing of 0.2 eV, coarser grids, larger cores for a host's late metals, and plane waves that fade out around 390 eV. r²SCAN's energies are single points at those structures, on a 6×6×6 mesh (interpolated from a coarser one) with that cutoff at 510 eV and a search for lower electronic and magnetic states, and are extrapolated from a smearing of 0.1 eV to none. PBEsol, RPBE and optB86b-vdW gave single points on the coarse mesh, with spin only where r²SCAN has moments and with those structures stretched to each one's own lattice, and take r²SCAN's correction for the mesh. ", "search": "The potential found 30 forms and tried 106 paths between them. r²SCAN then made 16 relaxations, screened the saddles that could matter by single points, and made 14 climbing-image elastic bands, from bent starts. No saddle's vibrations were calculated. The search allows one vacancy, within 5.0 Å of the guest, and at most one host atom on a wrong site, so it leaves out clusters of vacancies. This is diffusion through the perfect lattice, while in a real film grain boundaries are often much faster.", "definitions": "The migration barrier is the highest saddle of the lowest path found on which the guest can travel without end, over the defect's lowest form. The pair has to travel as a whole, so the vacancy must also get round the guest, or leave it and come back. A binding energy is positive where the two attract. The activation energies are the highest saddle over the lone guest on its site, with and without the cost of making the vacancy, and hold at low temperature while few guests are paired. But where a vacancy costs less than the binding energy, most guests on these sites are paired in equilibrium, so the one with equilibrium vacancies counts from the pair, and equals the migration barrier. Clusters aren't allowed for. A guest that prefers another sort of site has to pay that difference too. A removed host atom goes to a reservoir at either of two limits. Each is where the host meets that pure element (body-centred cubic V; N₂ gas) or, if that comes first, where the other element's vacancies cost nothing. Each method has its own limits, which are named as in r²SCAN. These are outer bounds, which ignore antisites, the host's other compounds and any that the guest would form. A relaxation volume is by how much the defect would swell the crystal at a fixed shape (which the bulk modulus also assumes), and directions are on the conventional cell's three axes.", "known_errors": "Against measurements, the main method's activation energies with equilibrium vacancies, taken at a pure element's chemical potential or midway between the two and not at these records' narrower limits, were 51% off on average (2.25 eV, and at worst 101% too high, for Mo in MoSi₂) for 10 cases in TiC, ZrC, NbC, NiAl, MoSi₂, TiSi₂, CoSi₂ and TiN, and 9 were too high. That misses our mark for the values. The other functionals erred alike. The cell's size and the search's limits explain a part. The rest, which wasn't tested, is probably that real samples are off stoichiometry, and diffuse by clusters of defects or along boundaries. So diffusion in a real film may be many decades faster. The barrier wasn't checked apart from the other terms. In tests, a final mesh 1.6 times as dense moved 9 barriers by 0.01 eV on average (0.4% of their size, and 0.03 eV at most), and 21 vacancies' formation energies by 0.03 eV on average (1.4% of their size, and 0.13 eV at most). Cells of twice the size moved 14 barriers by 0.09 eV on average (3.0% of their size, and 0.39 eV at most), and 12 vacancies' formation energies by 0.07 eV on average (2.3% of their size, and 0.29 eV at most). VASP in our DFT code's place moved 7 barriers by 0.01 eV on average (0.3% of their size, and 0.02 eV at most), and 4 vacancies' formation energies by 0.01 eV on average (0.3% of their size, and 0.02 eV at most). The search can miss a lower path or form. Of 53 routes that a test searched again, twice as hard and with other potentials, 4 ended with a saddle or a resting form over 0.1 eV lower, and 2 with one that much higher, by up to 23% of the barrier. Binding energies are less sure in proportion. The denser mesh moved 7 of them by 0.03 eV on average (9% of their size, and 0.06 eV at most), and the larger cells moved 10 by 0.04 eV (10%, and 0.14 eV at most).", "host": {"name": "V₂N", "structure": "ε-Fe₂N type, a hexagonal metal with half its octahedral holes filled", "space_group": "P-31m (162)", "r²SCAN lattice constants, Å": [4.876, 4.876, 4.515], "r²SCAN bulk modulus, GPa": 287, "supercell": "108 sites, at least 10.75 Å from their images", "formation energy, eV per atom": {"r²SCAN": -1.1, "PBEsol": -1.12, "RPBE": -0.85, "optB86b-vdW": -1.1}, "r²SCAN mean Bader charges, e": {"V": 0.89, "N": -1.79}, "r²SCAN chemical potentials, in eV from the pure elements'": {"V-rich": {"V": 0.0, "N": -3.29}, "N-rich": {"V": -1.64, "N": 0.0}}}, "values": {"migration barrier, eV": {"r²SCAN": 2.75, "PBEsol": 2.6, "RPBE": 2.57, "optB86b-vdW": 2.62}, "vacancy's formation energy, eV": {"against pure V": {"r²SCAN": 2.77, "PBEsol": 3.0, "RPBE": 2.48, "optB86b-vdW": 2.88}, "V-rich": {"r²SCAN": 2.77, "PBEsol": 3.0, "RPBE": 2.48, "optB86b-vdW": 2.88}, "N-rich": {"r²SCAN": 1.13, "PBEsol": 1.31, "RPBE": 1.21, "optB86b-vdW": 1.23}}, "activation energy with equilibrium vacancies, eV": {"V-rich": {"r²SCAN": 4.86, "PBEsol": 5.14, "RPBE": 4.47, "optB86b-vdW": 4.89}, "N-rich": {"r²SCAN": 3.21, "PBEsol": 3.45, "RPBE": 3.2, "optB86b-vdW": 3.25}}, "binding energy of the lowest pair, eV": {"r²SCAN": 0.66, "PBEsol": 0.46, "RPBE": 0.59, "optB86b-vdW": 0.61}, "activation energy at a fixed concentration of vacancies, eV": {"r²SCAN": 2.09, "PBEsol": 2.14, "RPBE": 1.99, "optB86b-vdW": 2.01}, "r²SCAN binding energy of a pair 4.88 Å apart, partly with the quicker settings, eV": 0.02, "the path's highest hop that moves the guest": {"in which": "an atom of V moves 2.64 Å and the guest moves 1.32 Å", "its top over the lowest pair, eV": {"r²SCAN": 2.59, "PBEsol": 2.49, "RPBE": 2.41, "optB86b-vdW": 2.47}}, "directions": "That barrier is for travel along [0 0 1] or any equivalent. A vacancy that goes further than 5.0 Å from the guest wasn't tried, and might open more directions at that barrier.", "migration barrier in all three dimensions (an upper bound), eV": {"r²SCAN": 2.86, "PBEsol": 2.89, "RPBE": 2.68, "optB86b-vdW": 2.86}, "agreement": "r²SCAN, PBEsol, RPBE and optB86b-vdW put the migration barrier from 2.57 to 2.75 eV, a spread of 7% of r²SCAN's value."}, "rates": {"about": "Each is log₁₀ of a rate in s⁻¹, as ν exp(−E/kT) with that functional's energy. ν is 5.3 THz, the frequency in a sine-shaped well of the limiting hop's r²SCAN height, length and mass. That leaves out the entropy and the number of equivalent hops, which can add two or more decades, and an error of 0.1 eV is 0.75 decades at 400 °C.", "one pair's passages over the highest saddle": {"100 °C": {"r²SCAN": -24.5, "PBEsol": -22.3, "RPBE": -22.0, "optB86b-vdW": -22.6}, "400 °C": {"r²SCAN": -7.9, "PBEsol": -6.7, "RPBE": -6.5, "optB86b-vdW": -6.9}, "800 °C": {"r²SCAN": -0.2, "PBEsol": 0.5, "RPBE": 0.6, "optB86b-vdW": 0.4}}}, "the lowest form, in r²SCAN": {"form": "The guest lies off the sites, 1.41 Å from the nearest. Empty sites: V (1.4 Å from the guest), V (1.4 Å from the guest).", "guest's nearest atoms' distances, Å": {"N": [1.8]}, "guest's Bader charge, e": 0.37, "guest's Bader volume, Å³": 14.4, "guest's moment, μB": 0.0, "relaxation volume, Å³": -0.7, "atoms around the guest (x y z from it, Å)": "N -1.56 0.90 0.00; V 1.80 0.89 -1.22; V 0.13 -2.01 1.21; N 0.94 -0.56 2.32; N 0.95 -0.54 -2.33; V -0.67 2.28 -1.08; V -2.31 -0.57 1.07; V 2.49 -0.55 1.11; V 1.72 -1.89 -1.12; N 0.91 2.29 2.26; N -1.53 -1.94 -2.27; N -1.53 -1.94 2.27; N 0.92 2.29 -2.28; N 3.34 0.88 0.02; N 0.90 -3.34 -0.02; V -2.37 2.32 1.09; V -3.20 0.88 -1.10"}, "the highest saddle, in r²SCAN": {"on a hop in which": "an atom of V moves 2.78 Å", "that atom's nearest atoms' distances, Å": {"N": [1.96, 2.17, 2.29, 2.3], "Si": [2.36], "V": [2.5]}, "guest's nearest atoms' distances, Å": {"N": [1.92, 2.12, 2.24], "V": [2.36, 2.47]}, "guest's Bader charge, e": 0.36, "guest's Bader volume, Å³": 11.9, "guest's moment, μB": 0.0, "relaxation volume, Å³": -2.6, "atoms around the guest (x y z from it, Å)": "N -0.68 -1.19 -1.34; N -0.61 1.87 0.78; N 1.75 0.34 -1.35; V 0.28 1.93 -1.33; V 0.94 -1.10 2.00; V -1.50 0.29 2.00; V 0.13 -2.58 -0.18; V -2.33 -1.16 -0.20; V 0.97 1.73 1.90; V 2.56 -1.08 -0.19; V -2.25 1.67 -0.21; V 0.97 -1.10 -2.47; V -1.47 0.24 -2.47; V 2.68 1.69 -0.25; N 1.79 -2.55 0.92; N -3.11 0.27 -1.33; N -0.67 -1.11 3.16"}, "path": {"about": "Energies here are r²SCAN's with the quicker settings, over form A, which is the lowest with the final ones. These hops can be repeated without end, and each round advances the guest by 4.51 Å along [0 0 1] on average.", "forms": {"A": {"energy, eV": 0.0, "form": "The guest lies off the sites, 1.41 Å from the nearest. Empty sites: V (1.4 Å from the guest), V (1.4 Å from the guest)."}, "B": {"energy, eV": 0.44, "form": "The guest is on a site of V, 0.28 Å from its centre. Empty site: V (2.6 Å from the guest)."}, "C": {"energy, eV": 0.52, "form": "The guest is on a site of V, 0.13 Å from its centre. Empty site: V (2.8 Å from the guest)."}}, "hops": [{"from": "A", "to": "B", "in which": "an atom of V moves 2.64 Å and the guest moves 1.32 Å", "top, eV": 2.58}, {"from": "B", "to": "C", "in which": "an atom of V moves 2.78 Å", "top, eV": 2.76}, {"from": "C", "to": "C", "in which": "the guest moves 2.84 Å", "top, eV": 1.35}, {"from": "C", "to": "B", "in which": "an atom of V moves 2.78 Å", "top, eV": 2.76}, {"from": "B", "to": "A", "in which": "an atom of V moves 2.64 Å and the guest moves 1.32 Å", "top, eV": 2.58}]}, "run_times": ["r²SCAN relaxation of the perfect supercell, in our DFT code (108 atoms): 55 s on 16 vCPUs (AMD EPYC).", "r²SCAN single points at the full cutoff, on the fine mesh with a search for lower electronic states, and on the coarse mesh, in our DFT code, 7 runs (107 to 108 atoms): 657 to 1,345 s each on 16 vCPUs (AMD EPYC, Intel Xeon).", "single points in PBEsol, RPBE, optB86b-vdW, in our DFT code, 4 runs (107 to 108 atoms): 103 to 2,472 s each on 8 vCPUs (AMD EPYC, AMD EPYC 9755, Intel Xeon).", "relaxations of a reference crystal or molecule in each functional, in our DFT code, 8 runs (1 to 9 atoms): 6 to 49 s each on 8 vCPUs (AMD EPYC).", "a search for forms and paths with the learned potential PET-MAD-S 1.6, which only proposes structures (107 atoms): 1,859 s on 8 vCPUs (Intel Xeon).", "a stretch of the search for the lowest path, which is many r²SCAN relaxations and elastic bands, in our DFT code, 4 runs (107 atoms): 4 to 2,844 s each on 16 vCPUs (AMD EPYC, Intel Xeon).", "single points in HSE06, in our DFT code (107 atoms): 666 s on one H100.", "a search for single sites' forms with the learned potential PET-MAD-S 1.6, which only proposes structures, 2 runs (107 to 108 atoms): 115 to 533 s each on 4 vCPUs (AMD EPYC).", "r²SCAN relaxations of one site, in our DFT code, 2 runs (107 to 108 atoms): 73 to 436 s each on 8 vCPUs (AMD EPYC)."]}